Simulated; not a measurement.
{"material": "Hf₃Si₂ on GaAs(110)", "family": "semiconductors under one contact", "design": {"semiconductor": "GaAs", "face": "(110)", "contact": "Hf3Si2"}, "name": "Hf₃Si₂ on GaAs(110)", "semiconductor": "GaAs", "semiconductor_face": "(110)", "contact": "Hf3Si2", "contact_structure": "U₃Si₂ type", "contact_space_group": "P4/mbm", "spin": "none, so any magnetic order is left out", "terminating_element": null, "segregated_element": null, "method": "Periodic cells of alternating semiconductor and contact, each with two interfaces and its own orientation of the contact, which takes the strain. The learned potential PET-MAD chose each cell's endings and arrangement. Our DFT code then relaxed all but the semiconductor's middle in r²SCAN (PAW, 480 eV). A barrier joins r²SCAN's Fermi level to the bulk's HSE06 band edges through the electrostatic potential in that middle, with spin–orbit coupling in the valence edge. It and the interface energy are means of the cell's two interfaces. The interface energy is against the bulk semiconductor and the strained contact, whose strain energy is the learned potential's, at the chemical potentials given, which are in the middle of any range that is left free, and against the pure element for any added atoms. That with no reservoir has each cell at the potentials that favour it least, of those that the two crystals allow. A relaxation has settled once its forces are under 0.12 eV/Å and the next step promises under 0.03 eV, or once they are under 0.35 eV/Å and two steps have gained under 0.03 eV.", "check_against_measurements": {"summary": "The calculated electron barriers were compared with 84 published values, for cleanly laid metals and a few silicides on 16 semiconductors, and their difference between two semiconductors under one contact was 0.42 eV off (root mean square), or 0.38 eV without two partly finished cases. Diamond, SiC, GaN and ZnO were then set aside, as their barriers had been 0.6 to 1.2 eV off in separate checks of changing the contact, and on the other eleven it was 0.30 eV off, against 0.58 eV for predicting none, with barriers that were 0.16 eV too low on average, and nearly 0.4 eV on ZnS, ZnTe and CdTe. The difference between two contacts on one III–V crystal was worse than predicting none, and so was that between two nitrides or other such compounds on Si or Ge. On Ge, counting a later comparison, six of the seven contacts that were calculated under 0.35 eV measure 0.49 to 0.60. The ordered alloys, InAs, GaSb, AlSb, AlP, BP, BAs, BeTe, CdSe, the polar faces of CdS, compound contacts on any of these but Si and Ge, hole barriers, interface energies and the effect of changing the face are unchecked.", "properties": {"electron barrier": {"bar": "missed, with an error in a change of 0.42 eV, against a bar of 0.40 and 1.50 for predicting no change, once two partly finished cases are counted", "least_change_taken_as_resolved": "0.45 eV"}}, "failed": {"a barrier's change between two contacts on one III–V crystal": "an error in a change of 0.22 eV, against a bar of 0.40 and 0.17 for predicting no change", "a barrier's change between two nitrides or other such compounds on Si or Ge": "an error in a change of 0.36 eV, against a bar of 0.40 and 0.26 for predicting no change"}}, "notes": ["arsenic's chemical potential is against its layers as r²SCAN relaxed them, which lie much further apart than in grey arsenic", "every interface is clean and at 0 K; the search lets the outer 3 to 4 Å of each crystal mix, which for a reactive metal can take up most or all of the contact, as that may be only 11 Å thick", "the search is short and can miss the lowest arrangement, and the barriers have no image lowering or band bending", "the k-mesh is shifted to leave out the zone's centre, so states at a band's very edge aren't sampled; a negative barrier means that the Fermi level lies in the band, and its size is rough", "VASP supplied the band edges' small steps from the k-mesh to the true extrema, and the spin–orbit shift"], "caution": "Some of these results are doubtful; see the notes after them.", "electron_barrier_eV": 0.53, "hole_barrier_eV": 0.69, "hse06_band_gap_eV": 1.23, "interface_energy_J_per_m2": 0.88, "interface_energy_with_no_reservoir_J_per_m2": 1.74, "values_are": "means over the cells", "cells_without_a_result": 0, "barrier_standard_error_eV": 0.14, "barrier_standard_error_is": "from the 0.14 eV by which such a contact's cells usually scatter", "chemical_potentials_against_the_elements_eV": {"Ga": -0.45, "As": -0.45, "Hf": -0.7, "Si": -1.05}, "cells": [{"contact_face": "(110)", "contact_strains_percent": [-0.8, -5.1], "area_angstrom2": 68.2, "formula": "As40Ga37Hf31Si15", "electron_barrier_eV": 0.53, "hole_barrier_eV": 0.69, "interface_energy_J_per_m2": 0.88, "k_mesh": [4, 4, 1], "largest_force_eV_per_angstrom": 0.084, "relaxation_settled": true, "thickest_mixed_layer_angstrom": 1.6, "contact_atoms": 46, "contact_atoms_over_3.6_angstrom_from_the_semiconductors": 24, "structure_from_the_learned_potential": {"lattice_angstrom": [[4.01, 5.671, 0.0], [-8.019, 5.671, 0.0], [0.537, 3.001, 37.542]], "species": ["Si", "Hf", "Si", "Hf", "Hf", "Si", "Si", "Hf", "Si", "Ga", "Hf", "Hf", "Ga", "Hf", "Hf", "Hf", "Hf", "Ga", "As", "As", "As", "As", "As", "As", "Ga", "Ga", "Ga", "Ga", "Ga", "Ga", "As", "As", "As", "Ga", "As", "Ga", "As", "Ga", "As", "Ga", "As", "Ga", "As", "Ga", "As", "Ga", "As", "Ga", "As", "Ga", "As", "Ga", "As", "Ga", "As", "Ga", "As", "Ga", "As", "Ga", "As", "Ga", "As", "Ga", "As", "Ga", "As", "Ga", "As", "Ga", "As", "Ga", "As", "Ga", "As", "As", "As", "Ga", "Ga", "As", "Ga", "Ga", "Ga", "As", "Ga", "As", "As", "Hf", "As", "As", "As", "Ga", "As", "Hf", "Hf", "Hf", "Hf", "Hf", "Hf", "Hf", "Hf", "Si", "Si", "Hf", "Hf", "Si", "Si", "Hf", "Si", "Si", "Hf", "Si", "Si", "Hf", "Hf", "Hf", "Hf", "Hf", "Hf", "Hf", "Hf", "Si", "Si"], "cartesian_positions_angstrom": [[-1.049, 6.509, -16.08], [-0.442, 3.913, -16.025], [-2.977, 7.906, -15.999], [-5.618, 7.586, -15.888], [-3.69, 10.434, -15.868], [-5.06, 5.002, -15.855], [-3.028, 3.663, -15.851], [1.593, 6.763, -15.801], [1.88, 4.313, -14.754], [0.057, 1.55, -14.307], [-3.054, 5.889, -14.261], [-0.943, 8.512, -14.224], [-0.292, 5.725, -13.75], [-6.05, 5.493, -13.246], [-1.795, 3.22, -13.137], [-5.857, 8.399, -12.629], [2.395, 5.822, -12.627], [-2.789, 7.695, -12.205], [-3.92, 4.33, -12.123], [0.206, 4.291, -11.739], [-3.799, 9.875, -11.733], [2.03, 7.324, -10.304], [-5.96, 7.131, -10.168], [-2.064, 7.028, -9.969], [0.052, 5.828, -9.896], [-4.053, 5.584, -9.926], [-3.992, 11.5, -9.871], [-5.988, 8.48, -8.058], [-1.971, 2.864, -8.055], [-2.062, 8.492, -8.016], [0.053, 4.268, -8.009], [-4.033, 9.947, -7.997], [-4.04, 4.172, -7.98], [-4.01, 5.671, -6.015], [-2.005, 7.088, -6.015], [0.0, 0.0, -6.015], [-6.015, 7.088, -6.015], [0.0, 5.671, -6.015], [-2.005, 1.418, -6.015], [-2.005, 8.506, -4.01], [-4.01, 4.253, -4.01], [2.005, 2.835, -4.01], [-4.01, 9.924, -4.01], [-2.005, 2.835, -4.01], [0.0, 4.253, -4.01], [-4.01, 5.671, -2.005], [-2.005, 7.088, -2.005], [0.0, 0.0, -2.005], [-6.015, 7.088, -2.005], [0.0, 5.671, -2.005], [-2.005, 1.418, -2.005], [-2.005, 8.506, 0.0], [-4.01, 4.253, 0.0], [2.005, 2.835, 0.0], [-4.01, 9.924, 0.0], [-2.005, 2.835, 0.0], [0.0, 4.253, 0.0], [-4.01, 5.671, 2.005], [-2.005, 7.088, 2.005], [0.0, 0.0, 2.005], [-6.015, 7.088, 2.005], [0.0, 5.671, 2.005], [-2.005, 1.418, 2.005], [-2.005, 8.506, 4.01], [-4.01, 4.253, 4.01], [2.005, 2.835, 4.01], [-4.01, 9.924, 4.01], [-2.005, 2.835, 4.01], [0.0, 4.253, 4.01], [-4.01, 5.671, 6.015], [-2.005, 7.088, 6.015], [0.0, 0.0, 6.015], [-6.015, 7.088, 6.015], [0.0, 5.671, 6.015], [-2.005, 1.418, 6.015], [-3.94, 9.734, 7.966], [-3.958, 4.319, 8.009], [-1.927, 2.929, 7.974], [-6.074, 8.551, 8.012], [-0.021, 4.42, 8.202], [-1.787, 8.333, 8.09], [-0.571, 6.656, 9.573], [-4.261, 11.17, 9.848], [-6.259, 6.935, 9.918], [-4.246, 5.548, 10.111], [1.892, 7.157, 10.081], [-2.354, 6.588, 11.452], [-1.714, 3.986, 11.518], [-4.377, 3.608, 11.621], [-4.175, 9.98, 11.971], [-6.696, 7.476, 12.253], [-1.597, 1.426, 12.616], [0.542, 4.77, 12.739], [-2.381, 8.671, 13.221], [-4.478, 5.887, 13.249], [-5.465, 8.863, 14.016], [-1.539, 5.843, 14.083], [-3.396, 3.155, 14.088], [-7.512, 5.846, 14.085], [-0.477, 3.094, 14.81], [1.493, 5.928, 14.952], [-3.506, 7.35, 15.271], [-5.496, 4.497, 15.29], [-1.093, 7.77, 16.55], [-5.87, 6.901, 16.562], [1.493, 3.799, 16.59], [-0.491, 5.182, 16.598], [-3.879, 9.742, 16.567], [-2.453, 2.394, 16.597], [-0.49, 0.987, 16.599], [-3.134, 4.962, 16.603], [-5.512, 4.5, 17.812], [-3.485, 7.363, 17.8], [-0.472, 3.089, 18.354], [1.505, 5.92, 18.351], [-7.505, 5.936, 19.105], [-5.506, 8.752, 19.126], [-3.48, 3.101, 19.088], [-1.503, 5.912, 19.12], [-4.48, 5.952, 19.839], [-2.515, 8.754, 19.869], [-1.493, 1.682, 20.386], [0.518, 4.486, 20.439]]}, "structure_relaxed_in_r2scan": {"lattice_angstrom": [[4.01, 5.671, 0.0], [-8.019, 5.671, 0.0], [0.508, 2.984, 37.559]], "species": ["Si", "Hf", "Si", "Hf", "Hf", "Si", "Si", "Hf", "Si", "Ga", "Hf", "Hf", "Ga", "Hf", "Hf", "Hf", "Hf", "Ga", "As", "As", "As", "As", "As", "As", "Ga", "Ga", "Ga", "Ga", "Ga", "Ga", "As", "As", "As", "Ga", "As", "Ga", "As", "Ga", "As", "Ga", "As", "Ga", "As", "Ga", "As", "Ga", "As", "Ga", "As", "Ga", "As", "Ga", "As", "Ga", "As", "Ga", "As", "Ga", "As", "Ga", "As", "Ga", "As", "Ga", "As", "Ga", "As", "Ga", "As", "Ga", "As", "Ga", "As", "Ga", "As", "As", "As", "Ga", "Ga", "As", "Ga", "Ga", "Ga", "As", "Ga", "As", "As", "Hf", "As", "As", "As", "Ga", "As", "Hf", "Hf", "Hf", "Hf", "Hf", "Hf", "Hf", "Hf", "Si", "Si", "Hf", "Hf", "Si", "Si", "Hf", "Si", "Si", "Hf", "Si", "Si", "Hf", "Hf", "Hf", "Hf", "Hf", "Hf", "Hf", "Hf", "Si", "Si"], "cartesian_positions_angstrom": [[-1.034, 6.475, -16.067], [-0.402, 3.89, -15.985], [-2.95, 7.886, -15.989], [-5.591, 7.556, -15.87], [-3.665, 10.409, -15.873], [-5.046, 4.978, -15.87], [-2.995, 3.647, -15.863], [1.604, 6.733, -15.766], [1.96, 4.261, -14.75], [0.078, 1.528, -14.311], [-3.073, 5.894, -14.228], [-0.919, 8.49, -14.24], [-0.329, 5.726, -13.72], [-6.069, 5.428, -13.255], [-1.775, 3.204, -13.103], [-5.805, 8.347, -12.664], [2.35, 5.789, -12.671], [-2.735, 7.787, -12.225], [-3.923, 4.304, -12.105], [0.264, 4.262, -11.742], [-3.842, 9.907, -11.678], [2.011, 7.334, -10.296], [-5.987, 7.136, -10.148], [-2.072, 7.024, -9.98], [0.054, 5.828, -9.901], [-4.071, 5.583, -9.939], [-4.033, 11.525, -9.844], [-5.994, 8.482, -8.061], [-1.977, 2.862, -8.058], [-2.06, 8.486, -8.025], [0.044, 4.269, -8.005], [-4.033, 9.947, -7.984], [-4.043, 4.179, -7.973], [-4.01, 5.671, -6.015], [-2.005, 7.088, -6.015], [0.0, 0.0, -6.015], [-6.015, 7.088, -6.015], [0.0, 5.671, -6.015], [-2.005, 1.418, -6.015], [-2.005, 8.506, -4.01], [-4.01, 4.253, -4.01], [2.005, 2.835, -4.01], [-4.01, 9.924, -4.01], [-2.005, 2.835, -4.01], [0.0, 4.253, -4.01], [-4.01, 5.671, -2.005], [-2.005, 7.088, -2.005], [0.0, 0.0, -2.005], [-6.015, 7.088, -2.005], [0.0, 5.671, -2.005], [-2.005, 1.418, -2.005], [-2.005, 8.506, 0.0], [-4.01, 4.253, 0.0], [2.005, 2.835, 0.0], [-4.01, 9.924, 0.0], [-2.005, 2.835, 0.0], [0.0, 4.253, 0.0], [-4.01, 5.671, 2.005], [-2.005, 7.088, 2.005], [0.0, 0.0, 2.005], [-6.015, 7.088, 2.005], [0.0, 5.671, 2.005], [-2.005, 1.418, 2.005], [-2.005, 8.506, 4.01], [-4.01, 4.253, 4.01], [2.005, 2.835, 4.01], [-4.01, 9.924, 4.01], [-2.005, 2.835, 4.01], [0.0, 4.253, 4.01], [-4.01, 5.671, 6.015], [-2.005, 7.088, 6.015], [0.0, 0.0, 6.015], [-6.015, 7.088, 6.015], [0.0, 5.671, 6.015], [-2.005, 1.418, 6.015], [-3.921, 9.726, 7.954], [-3.953, 4.345, 8.017], [-1.927, 2.931, 7.989], [-6.065, 8.561, 8.022], [-0.017, 4.432, 8.167], [-1.764, 8.337, 8.104], [-0.538, 6.642, 9.56], [-4.255, 11.165, 9.843], [-6.266, 6.945, 9.923], [-4.24, 5.536, 10.146], [1.919, 7.174, 10.047], [-2.286, 6.581, 11.473], [-1.77, 3.953, 11.602], [-4.418, 3.538, 11.583], [-4.229, 9.989, 11.977], [-6.705, 7.443, 12.296], [-1.576, 1.41, 12.655], [0.522, 4.766, 12.737], [-2.403, 8.651, 13.263], [-4.482, 5.85, 13.226], [-5.461, 8.837, 14.058], [-1.572, 5.818, 14.103], [-3.414, 3.123, 14.091], [-7.517, 5.797, 14.119], [-0.481, 3.03, 14.775], [1.484, 5.883, 14.949], [-3.527, 7.302, 15.303], [-5.484, 4.472, 15.323], [-1.094, 7.73, 16.539], [-5.881, 6.865, 16.581], [1.484, 3.76, 16.62], [-0.494, 5.141, 16.623], [-3.889, 9.704, 16.569], [-2.454, 2.351, 16.609], [-0.5, 0.943, 16.625], [-3.134, 4.919, 16.621], [-5.52, 4.453, 17.83], [-3.477, 7.325, 17.821], [-0.476, 3.049, 18.378], [1.5, 5.881, 18.373], [-7.499, 5.906, 19.133], [-5.517, 8.708, 19.139], [-3.504, 3.04, 19.103], [-1.496, 5.888, 19.148], [-4.477, 5.901, 19.852], [-2.522, 8.717, 19.899], [-1.506, 1.644, 20.404], [0.504, 4.454, 20.479]]}}], "notes_on_the_results": {"notes": ["in cell 1 the two interfaces together are rich in the semiconductor's anions, as the search could choose among a face's endings and add atoms; a real contact with fewer to draw on could have another barrier", "in its cell the two crystals have mixed, so the interface isn't abrupt: the barrier there is that of the mixed layer found, and not of the contact's own crystal and face, and the interface energy includes the heat of that reaction, as far as this thin cell and short search let it go", "the search could add or remove atoms at the chemical potentials given, as if from a reservoir, and the interface energy includes what that gained; had the two crystals been their only source, with pure elements left over, the same cells would give 1.74 J/m², or less if those elements reacted in turn", "the calculated gap is 0.2 to 0.4 eV narrower than the measured one"]}, "run_times": ["structure search with the learned potential PET-MAD (123 atoms): 614 s on 16 vCPUs (AMD EPYC).", "r²SCAN relaxation in our DFT code (123 atoms): 213 s on 16 vCPUs (AMD EPYC).", "r²SCAN single point in our DFT code (123 atoms): 1,473 s on 16 vCPUs (AMD EPYC)."]}